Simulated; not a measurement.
{"formula": "ZnAs", "space_group": "Pbca", "property": "dielectric response", "method": {"name": "r²SCAN perturbation theory, at 0 K", "program": "dft", "known_error": "In our tests against measurements, in r²SCAN, electronic permittivities of main-group and closed-shell compounds were typically 4% too high (65 crystals), and static ones from 20 to 40 were 16% off (20, mostly measured at room temperature)."}, "notes": ["In our tests on crystals that have gaps under 1.5 eV and no Pb or Bi, the electronic permittivity was up to 40% off.", "The indices and the reflectance, at normal incidence, hold well below the gap and above the vibrations, and the polarisability is by Clausius and Mossotti's relation. A single permittivity is a mean over directions, and the single index and the reflectance follow from the mean electronic permittivity. The principal indices are listed lowest first, and the birefringence is their spread.", "Tensors have x along a and y in the plane of a and b, and a Born tensor is that of the atom at its site's listed position, with a row for each direction of the field.", "The listed frequencies are harmonic, at Γ and transverse, with each degenerate set given once. Stability away from Γ wasn't calculated."], "caution": "Some of these results are doubtful; see the notes after them.", "structure": {"cell": {"a": 5.676, "b": 7.24, "c": 7.563}, "sites": [["Zn", "8c", 0.0361, 0.1149, 0.1333], ["As", "8c", 0.1367, 0.5738, 0.8991]], "relaxed_in": "r²SCAN", "starting_structure": "a measured one from the Crystallography Open Database"}, "values": {"static_permittivity": 23.0, "electronic_permittivity": 16.5, "ionic_permittivity": 6.53, "refractive_index": 4.06, "principal_refractive_indices": [3.916, 3.977, 4.279], "birefringence": 0.362, "reflectance_below_the_gap": 0.366, "electronic_polarisability_Å3_per_formula_unit": 7.77, "static_permittivity_tensor": [[25.3, 0, 0], [0, 21.2, 0], [0, 0, 22.5]], "electronic_permittivity_tensor": [[18.3, 0, 0], [0, 15.3, 0], [0, 0, 15.8]], "born_charges_e": [{"site": "Zn", "mean": 2.1, "tensor": [[2.2, -0.17, -0.23], [-0.11, 2.05, -0.19], [-0.16, -0.44, 2.04]]}, {"site": "As", "mean": -2.1, "tensor": [[-2.2, 0.35, -0.61], [0.44, -2.05, -0.31], [-0.57, -0.69, -2.04]]}], "infrared_active_frequencies_cm-1": [60, 77, 84, 86, 91, 98, 143, 155, 155, 176, 176, 198, 213, 214, 224], "permittivity_that_each_adds": [0.83, 0.09, 0.06, 0.47, 0.05, 0.4, 0.13, 1.27, 0.89, 0.29, 0.07, 0.1, 0.51, 0.48, 0.88], "other_optical_frequencies_cm-1": [58, 68, 76, 78, 86, 92, 93, 104, 106, 111, 115, 122, 124, 155, 160, 174, 187, 191, 195, 208, 208, 215, 230, 231, 236, 242, 256, 259, 260, 260], "highest_polar_longitudinal_frequency_cm-1": 244}, "ground_state": {"method": "r²SCAN", "program": "dft", "energy_above_hull_meV_per_atom": 23, "magnetic_order": "none"}, "notes_on_the_results": {"notes": ["The k-mesh may be coarse for the vibrations. It wasn't refined further, since a small error in their forces would change the static permittivity by under 4%.", "The least direct gap is only 1.03 eV in r²SCAN, whose gaps are usually too narrow, so the electronic permittivity and the figures that follow from it may be too large. In our tests r²SCAN's ε∞ was 7% above measurement in GaAs, but 29% in Cu₂O, whose band edge has d states.", "Of the 6.53 that the ions add to the mean permittivity, 1.27 comes from the vibration at 155 cm⁻¹ (kinetic energy 53% Zn and 47% As), 0.89 from that at 155 cm⁻¹ (68% As and 32% Zn) and 0.88 from that at 224 cm⁻¹ (54% Zn and 46% As). The lowest vibration that adds 0.1 or more is at 60 cm⁻¹ (78% Zn and 22% As), and adds 0.83. The polar vibrations' mean frequency, weighted by what each adds and taken over inverse squares, is 113 cm⁻¹.", "The lowest optical vibration's kinetic energy is 60% Zn and 40% As, and the highest one's 98% As.", "The structure's symmetry forbids piezoelectricity.", "The remaining notes are on the crystal's structure and ground state.", "At its size, the gap in r²SCAN is typically 20 to 40% too narrow, by our tests, and can be under half the real one."]}, "run_times": {"this_property": ["r²SCAN DFPT Γ-point phonons, permittivity and Born charges with their ground state (16 atoms, 72 k-points, 336-point k-mesh for the density and further k-points of its own for the field's response): 9 s on one H100 GPU."]}}